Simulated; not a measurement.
{"formula": "NbNiZn", "space_group": "P-62m", "property": "plasma frequency and Fermi velocity", "method": {"name": "r²SCAN", "program": "The DFT code and BoltzTraP2 26.3.1", "known_error": "In our tests on 28 metals, its plasma frequencies missed the measured ones by 13% in the median and were mostly too high, most of all in the magnets Fe and FeSn, at 1.7 and 2.6 times the measured."}, "notes": ["BoltzTraP2 interpolated the bands from 357 irreducible k-points. The sums over the Fermi surface are at 300 K, without spin–orbit coupling. The plasma frequency is Drude's, unscreened. All electrons are taken to have one mean free path λ, which isn't calculated. Correlations that make electrons heavier are left out."], "caution": "Some of these results are doubtful; see the notes after them.", "structure": {"cell": {"a": 7.209, "c": 2.748}, "sites": [["Nb", "3f", 0.376, 0, 0], ["Ni", "1a", 0, 0, 0], ["Ni", "2d", "1/3", "2/3", 0.5], ["Zn", "3g", 0.712, 0, 0.5]], "relaxed_in": "r²SCAN", "starting_structure": "a calculated one from the Alexandria database"}, "values": {"plasma_frequency_eV": 3.79, "rms_fermi_velocity_1e5_m_per_s": 4.06, "resistivity_times_mean_free_path_1e-16_ohm_m2": 15.0, "lowest_plasma_frequency_eV": 1.59, "highest_plasma_frequency_eV": 6.17, "resistivity_times_mean_free_path_along_best_axis_1e-16_ohm_m2": 6.2, "resistivity_times_mean_free_path_along_worst_axis_1e-16_ohm_m2": 52.4}, "ground_state": {"method": "r²SCAN", "program": "dft", "energy_above_hull_meV_per_atom": 30, "magnetic_order": "none"}, "notes_on_the_results": {"notes": ["The plasma frequency is 1.59 eV in the ab plane and 6.17 along c, with a root mean square of 3.79. On their own k-mesh, these sums have 0.46 states per eV and atom at the Fermi level.", "The resistivity times λ is 52.4 × 10⁻¹⁶ Ω m² in the ab plane and 6.20 along c, with a harmonic mean of 15.0.", "Its free electrons move almost only along one direction. Such a metal often opens a gap by a Peierls distortion, which needs a larger cell or less symmetry than the relaxation allows."]}, "run_times": {"this_property": ["r²SCAN single point with band energies, 2 runs (9 atoms, 504 k-points): 24 s (bands at 72 k-points) and 32 s (bands at 156 k-points) on 4 vCPUs (AMD EPYC).", "r²SCAN single point with band energies, 3 runs (9 atoms, 504 k-points): from 16 s to 22 s (both of those: bands at 320 k-points) on 16 vCPUs (AMD EPYC), summing to 58 s.", "BoltzTraP2, band interpolation and Boltzmann transport, 3 runs (9 atoms, 8 bands): from 5 s (72 irreducible k-points) to 7 s (357 irreducible k-points) on 4 vCPUs (AMD EPYC), summing to 17 s.", "Together these used 20 vCPU-minutes."]}}